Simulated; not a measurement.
{"formula": "Na14Mn2O9", "space_group": "P-3", "property": "barrier to an ion's migration", "of": {"ion": "Na", "charge": 1, "mechanism": "interstitial", "path": "the easiest"}, "method": {"name": "HSE06 in a supercell, on paths from nudged elastic bands in the learned potential PET-OMat", "program": "The DFT code, with UPET 0.3.1 and ASE 3.30 for the paths", "known_error": "In our tests on 21 barriers of charged defects in insulators, nearly all of them vacancies, HSE06 missed the measured one by 0.16 eV on average and was too low in 17, where r²SCAN missed by 0.13 eV; none of those tests was on a magnet."}, "notes": ["The barrier is the least energy, above the lowest form of one isolated interstitial, at which the hops that were found join into an endless path. The energy to make the interstitial, its binding to other defects, and zero-point motion are left out.", "The potential's own figures, the hops' lengths and the size corrections come from structures that the learned potential PET-OMat relaxed and DFT didn't. The potential was trained on PBE, and has no notion of charge.", "Each energy has its own size correction, for the strain between the defect and its periodic copies, which the potential finds in a cell of 300 atoms.", "HSE06 samples the supercell's whole zone with one special k-point.", "The search follows a limited number of forms and hops, and can miss a lower path.", "Fixed settings of the search for hops, unless a run says otherwise: BFGS relaxes the defect's forms to 0.015 eV/Å or for 150 steps, whichever comes first. Each hop is first relaxed halfway along, in up to 5 of the roomiest ways past the atoms in between. Only hops that may bear on a barrier, and a few more, get a band, by one of those ways. Another way gets one only if its middle lies below that band's top, so a lower way can be missed. A band starts with 5 to 9 images between its ends, and has springs of 1 eV/Å² and the improved tangent. FIRE moves it to 0.3 eV/Å or for 25 steps, and then, with its top image climbing and looser limits for the others, to 0.04 eV/Å or for 80 steps. A band that passes a resting place is split there. A top image that hasn't settled is then moved on its own, by BFGS. A hop is given up if its ends relax to other places, if over 0.12 eV/Å is left on its top image, or if an atom jumps over 2.2 Å between images. In a larger cell BFGS relaxes each form and saddle to 0.01 eV/Å or for 110 steps, with a saddle kept from moving along its unstable mode, or along its band if none is found. It counts as lost there if its fastest atom's distance to one of its 4 nearest neighbours changes by over 0.3 Å. Any band still running 120 minutes into the search is stopped, and so is any relaxation at 180 minutes.", "Fixed settings of the denser bands in PET-OMat: up to 12 hops that still have no saddle, and may decide the easiest path or the barrier that was asked for, get such bands from two starts, and keep the lower. Those have 7 to 35 images between their ends, whatever number the run has set, and springs of 5 eV/Å². FIRE moves them whole for up to 250 steps, and only then do their top images climb, by BFGS. They are given up 220 minutes into the search, and in this potential the search's other two limits on time are 180 minutes longer than usual.", "Fixed settings of DFT's correction of a hop: it takes up to 10 quasi-Newton steps, which start from the potential's force constants and move no atom over 0.2 Å. They end once the next is predicted to change the energy by under 0.02 eV, or 0.06 after the last that is allowed, and that change is added. A saddle whose first forces reach 0.15 eV/Å (rms) is also tested by a step off it, if any step is left. HSE06 takes its own such steps after the semilocal functional's, from that one's geometry and force constants wherever it has settled the cell.", "The remaining notes are on the crystal's structure and ground state.", "In our tests on oxides of divalent Mn or Ni, the gap in r²SCAN with a U was mostly too narrow, by up to 1.8 eV.", "r²SCAN+U can choose the wrong magnetic order, or give one to a crystal that really has none."], "caution": "Some of these results are doubtful; see the notes after them.", "structure": {"cell": {"a": 6.625, "c": 9.287}, "sites": [["Na", "2c", 0, 0, 0.2522], ["Na", "6g", 0.0398, 0.36, 0.0912], ["Na", "6g", 0.0663, 0.6901, 0.4088], ["Mn", "2d", "1/3", "2/3", 0.7379], ["O", "1a", 0, 0, 0], ["O", "2d", "1/3", "2/3", 0.9615], ["O", "6g", 0.0525, 0.6953, 0.6625]], "relaxed_in": "r²SCAN+U (U = 1.7 eV on Mn)", "starting_structure": "a measured one from the Crystallography Open Database"}, "values": {"barrier_eV": 0.66, "path_crosses_the_crystal": "in the ab plane", "hops_calculated_in_DFT": [{"between": "form A and form B", "atoms_move_by_Å": [2.48, 2.44], "saddle_above_the_lowest_form_eV": 0.66}], "neighbours_of_the_ion_that_moves_farthest": {"at_the_limiting_saddle": "2 O at 2.18 to 2.22 Å and 1 Mn at 2.96 Å", "nearest_other_atom_there": "Na at 2.68 Å", "nearest_O_there_had_they_not_moved": "2.13 to 2.24 Å"}, "size_correction_in_the_barrier_eV": -0.01, "by_the_learned_potential_alone": {"barrier_eV": 0.66, "energies_along_the_limiting_hop_without_size_correction_eV": [0.0, 0.2, 0.51, 0.67, 0.62, 0.43, 0.29], "limiting_hop_bows_by_Å": 0.2}}, "ground_state": {"method": "r²SCAN+U", "program": "dft", "energy_above_hull_meV_per_atom": 0, "magnetic_order": "ferromagnetic"}, "notes_on_the_results": {"notes": ["The supercell has 75 atoms and repeats every 11.4 Å, with the crystal's lattice held. The interstitial is made by adding Na⁺, against a uniform background charge, so no polaron goes with it. The lattice is r²SCAN+U's, and HSE06's own could give another barrier. The potential has no notion of charge, so its own energies may be those of another charge.", "As the potential relaxes it, without DFT, the interstitial can rest in several forms. Form A is at (0.33, 0.67, 0.23), with 4 O at 2.37 to 2.45 Å and 6 Na at 2.65 to 2.69 Å. Form B, which is 0.31 eV higher, is at (0.00, 0.00, 0.50), with 6 O at 2.55 Å and 8 Na at 2.50 to 2.66 Å.", "For comparison, r²SCAN+U by the DFT code puts the limiting saddle 0.67 eV above the same form of the interstitial, with the same correction for the cell's size, where HSE06 has 0.66. r²SCAN+U's forces were already small for the interstitial and the saddle, which it left as the potential had relaxed them.", "The supercell's net moment is 30.0 μB with the interstitial at rest, and 30.0 at the saddle. Each was started from one pattern of spins, and other states of the spins or orbitals, which weren't searched, could shift the barrier.", "On the interstitial as the potential had relaxed it, HSE06 found forces of 0.10 eV/Å (rms), and took 1 step, which moved atoms by up to 0.02 Å. On the saddle as the potential had relaxed it, HSE06 found forces of 0.10 eV/Å (rms), and took 1 step, which moved atoms by up to 0.09 Å.", "Of 18 candidate hops, the potential has a finished band for 10. With no correction for the cell's size, it has the limiting hop's top at 0.67 eV. The lowest hops that this calculation left to the potential are one from form A to form A, in which 2 atoms move together, by 3.83 and 2.38 Å, with its top at 0.80 eV; one from form A to form A, in which 2 atoms move together, by 4.82 and 2.38 Å, at 0.99 eV. Those with no finished band include one from form B to form B, in which 2 atoms move, by 4.45 and 2.45 Å, whose roughly relaxed middle lies at 0.90 eV.", "HSE06's barrier was sought only for the easiest path. In the semilocal functional, the easiest path takes 0.67 eV, and joining hops into one network in all three directions takes 0.80 eV, by a calculation that rests partly on structures which only the potential relaxed.", "To the potential this lattice is squeezed, with a mean pressure of 2.7 GPa, which can shift its own values. PET-OMat learned the oxides and fluorides of Mn with a Hubbard U. PET-OMat takes no spins as input, and learned mostly from parallel ones.", "In the supercell the potential has 0.67 eV for the saddle that limits its own easiest path, and on the same structures, with no atom moved, a second potential, MACE-MPA-0, has 0.63 eV."]}, "run_times": {"this_property": ["PBEsol+U single point (25 atoms, 9 k-points, spin-polarised): 7 s on 4 vCPUs (Intel Xeon).", "HSE06 single point, 6 runs (spin-polarised): from 17 s (25 atoms, 9 k-points) to 5.0 min (76 atoms, 1 k-point, charged cell) on 16 vCPUs (Intel Xeon), summing to 12 min.", "r²SCAN+U single point, 3 runs (spin-polarised): from 11 s (25 atoms, 9 k-points) to 42 s (76 atoms, 1 k-point, charged cell) on 4 vCPUs, summing to 88 s.", "The learned potential PET-OMat, relaxations and nudged elastic bands for an interstitial's hops, then single points of the smaller cell in MACE-MPA-0 (76 atoms, at least 10 paths, minima and saddles relaxed again with 301 atoms): 2.2 h on 16 vCPUs (AMD EPYC).", "The learned potential PET-OMat, finite-difference Hessian to precondition DFT's steps, 2 runs (76 atoms): 52 to 58 s each on 4 vCPUs (Intel Xeon).", "Together these used 39 vCPU-hours."]}}